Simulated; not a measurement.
{"formula": "Be2SnGeP4", "space_group": "I-4", "property": "point defect", "of": {"defect": "Al on Be's site", "site": ["Be", "2c", 0, 0.5, 0.25]}, "method": {"name": "r²SCAN supercell at one k-point, searched from several starting structures in PBEsol, corrected for its size, and set against HSE06's band edges", "program": "VASP 6.6.1, with our DFT code for the band edges and the permittivity, and pydefect 0.10.1 for the correction"}, "notes": ["Charges from +1 to −1 were calculated, in a supercell of 48 atoms whose images lie 9.9 Å apart. There, at one mean-value k-point, away from Γ, VASP relaxed eleven defect structures with PBEsol, and then, with r²SCAN, the best at each charge that the defect held. A relaxation stops, often at its first step in the second functional, once it is predicted to gain under 4 meV more in the first or 8 meV in the second, and that gain is counted. One that runs out of steps may have up to 50 meV left. The size correction (after Kumagai and Oba) uses a static permittivity of 11.3 to 11.4 by axis. Of two sites it is on the one that is lowest at a charge of +1, by 0.12 eV in PBEsol. Its other charges were started only there, and on another site its levels may differ.", "Only the nearest neighbours are listed, so longer bonds may be left out.", "The remaining notes are on the crystal's structure and ground state.", "The gap in r²SCAN is typically 20 to 30% too narrow, by our tests."], "caution": "Some of these results are doubtful; see the notes after them.", "structure": {"cell": {"a": 5.298, "c": 10.646}, "sites": [["Be", "2a", 0, 0, 0], ["Be", "2c", 0, 0.5, 0.25], ["Sn", "2b", 0, 0, 0.5], ["Ge", "2d", 0, 0.5, 0.75], ["P", "8g", 0.2121, 0.235, 0.1302]], "relaxed_in": "r²SCAN", "starting_structure": "a calculated one from the Open Quantum Materials Database"}, "values": {"host_band_gap_eV": 1.63, "stable_charges": [1, 0], "further_charges_may_be_stable": true, "transition_levels": [{"charges": "+1/0", "above_valence_band_eV": 1.59, "below_conduction_band_eV": 0.04, "kind": "shallow donor"}], "formation_energy_with_fermi_level_at_valence_band_top_eV": {"+1": -0.52, "0": 1.07}, "formation_energy_with_fermi_level_in_mid_gap_eV": 0.3, "growth_for_these_energies": {"favours_the_defect": "most", "chemical_potentials_from_elements_at_0_K_eV": {"Al": -1.39, "Be": -0.99}, "in_equilibrium_with": ["the phases into which the crystal would decompose, in its place", "elemental Sn", "solid BeP₂ from the Materials Project", "solid AlP from the Materials Project", "solid SnP from our own calculations"]}}, "ground_state": {"method": "r²SCAN", "program": "our DFT code", "energy_above_hull_meV_per_atom": 15, "magnetic_order": "none"}, "notes_on_the_results": {"notes": ["Aligned by the mean electrostatic potential, HSE06's valence-band top lies 0.29 eV below r²SCAN's, and its conduction-band bottom 0.16 eV above r²SCAN's, whose gap is 1.18 eV with the supercell's settings. These values leave out spin–orbit coupling, which narrows the ground state's gap by 0.03 eV. Unless it is said below, a deep level stays put while those edges move, so its depth changes by that edge's shift.", "The level (+1/0) is shallow: no deeper state of its electron was found by a search that began in PBEsol, and a hydrogen-like model with a calculated band mass of 0.37 free-electron masses binds it by roughly 0.039 eV.", "At a charge of +1, it has 4 P at 2.34 Å, where Be had 4 P at 2.20 Å.", "These energies put the crystal 15 meV per atom above its competing phases of other formulas, which is within the functional's error, so it is taken as level with them, which narrows the chemical potentials' range or fixes them.", "At a charge of −1 the extra electrons spread widely from each of the search's usual starting structures that settled in PBEsol, whose conduction band lies too low. So four distorted starting structures were relaxed again at a k-point where that band lies 0.57 eV higher. None gave a settled structure with those electrons localised in the gap. A DX centre isn't ruled out.", "With the Fermi level less than 0.52 eV above the valence-band top its energy is below zero, so it would form until it had pushed the Fermi level back."], "on_the_method": {"known_error": "Twenty donors' levels were 0.15 eV from measured ones on average, but the seven deeper than 0.1 eV were 0.4 off and the worst 1.4; formation energies were 0.5 eV off for Schottky and Frenkel pairs, nearly all in halides, and a like calculation of neutral oxygen vacancies was 0.8 eV off."}}, "run_times": {"this_property": ["Our DFT code, r²SCAN single point (8 atoms, 75 k-points): 8 s on 4 vCPUs (Intel Xeon Platinum 8259CL).", "Our DFT code, HSE06 single point with band energies, 2 runs (8 atoms, 5×5×5 k-mesh): 53 s (bands at 1 k-point) and 65 s (bands at 3 k-points) on 16 vCPUs (Intel Xeon).", "Our DFT code, r²SCAN single point with band energies (8 atoms, 128 k-points, bands at 4 k-points): 6 s on 4 vCPUs (AMD EPYC).", "Our DFT code, r²SCAN DFPT Γ-point phonons, permittivity and Born charges with their ground state (8 atoms, 144 k-points, further k-points of its own for the field's response): 26 s on 16 vCPUs (AMD EPYC).", "pydefect, finite-size charge corrections, 10 runs: 2 to 3 s each on 4 vCPUs, summing to 23 s.", "Its runs, timed or not, include those on the perfect crystal, and any on an element, but not those behind its hull of competing phases."]}}